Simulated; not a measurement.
{"formula": "GdPdBi", "space_group": "F-43m", "property": "relaxed structure and ground state", "method": {"name": "RPBE", "program": "dft", "in_general": "The crystal is relaxed with density functional theory in a plane-wave PAW code, using RPBE, a GGA functional, with spin. DFT starts from a learned potential's guess (PET-MAD or PET-OMat) where that lies near the starting structure, and from the starting structure too where the guess goes far. A few collinear magnetic orders are tried wherever a moment survives, and the relaxation keeps the starting symmetry unless such an order lowers it. All this is at 0 K, for perfectly ordered crystals, without zero-point energy, spin–orbit coupling, a Hubbard U or long-range dispersion forces."}, "caution": "Some of these results are doubtful; see the notes after them.", "values": {"volume_Å3_per_atom": 26.76, "density_g_per_cm3": 9.78, "formation_energy_eV_per_atom": -0.919, "band_gap_eV": 0.0, "magnetic_order": "antiferromagnetic", "net_spin_moment_μB_per_formula_unit": 0.0, "largest_atomic_spin_moment_μB": 6.96}, "structure": {"cell": {"a": 6.848}, "sites": [["Gd", "4a", 0, 0, 0], ["Pd", "4c", 0.25, 0.25, 0.25], ["Bi", "4b", 0.5, 0.5, 0.5]], "relaxed_in": "RPBE", "starting_structure": "a calculated one from the Materials Project", "before_relaxation": {"space_group": "F-43m", "cell": {"a": 6.736}, "sites": [["Gd", "4a", 0, 0, 0], ["Pd", "4c", 0.25, 0.25, 0.25], ["Bi", "4b", 0.5, 0.5, 0.5]]}}, "notes_on_the_results": {"notes": ["Relaxed GdPdBi: space group F-43m, 3 atoms in the primitive cell, 26.76 Å³ per atom, 9.78 g/cm³", "Neighbours: Gd has 4 Pd at 2.97 Å and 6 Bi at 3.42 Å. Pd has 4 Bi at 2.97 Å and 4 Gd at 2.97 Å. Bi has 4 Pd at 2.97 Å and 6 Gd at 3.42 Å.", "Formation energy: −0.919 eV per atom, from ferromagnetic hcp Gd (space group P6_3/mmc), fcc Pd (space group Fm-3m, ferromagnetic in RPBE, unlike the real metal) and rhombohedral Bi (space group R-3m).", "Magnetism: undecided, since the lowest states are too close to rank with confidence. One has a net moment of 7.0 μB per formula unit, and the results here are for another, which is antiferromagnetic, with no net moment. Spins are opposed in half of the Gd–Gd pairs at 4.84 Å and in all at 6.85 Å. The spins form alternating (111) layers, 4.0 Å apart. The moments within atomic spheres, whose radii are about 0.4 of each atom's shortest bond and so grow with it, are Gd ±6.96 μB.", "This is the lowest state found from four collinear starts. On the structure relaxed from parallel spins, rougher runs with fewer k-points give the states these energies in meV per Gd, by the share of Gd–Gd pairs that are opposed: this order (half at 4.84 Å and all at 6.85 Å), −3.4; 2/3 at 4.84 Å and 1/3 at 6.85 Å, −1.1; 2/3 at 4.84 Å and none at 6.85 Å, −0.2; parallel, 0. With the full k-points, and relaxed only where that promised a gain, this state lies 3.7 meV per Gd below parallel spins. This order promised next to none, so its structure is the one to which the parallel start relaxed.", "Band gap (RPBE): none, or under 0.05 eV, as the valence and conduction bands touch or nearly do. They are at most 0.01 eV apart, and the search goes no further. The density of states at the Fermi level, averaged over about 0.1 eV, is 0.03 per eV per atom."]}, "run_times": {"this_calculation": ["RPBE single point, 7 runs (spin-polarised): from 4 s (3 atoms, 5×5×5 k-mesh) to 23 s (6 atoms, 1,372 k-points) on 4 vCPUs (AMD EPYC), summing to 69 s.", "RPBE relaxation, 2 runs (3 atoms, spin-polarised): 6 s (8×8×8 k-mesh, 4 steps) and 14 s (14×14×14 k-mesh, 3 steps) on 4 vCPUs (AMD EPYC).", "RPBE single point with band energies, 2 runs (6 atoms, 1,372 k-points, spin-polarised): 15 s (bands at 154 k-points) and 25 s (bands at 522 k-points) on 16 vCPUs (AMD EPYC).", "RPBE single point with band energies (6 atoms, 1,372 k-points, bands at 3 k-points, spin-polarised): 21 s on 4 vCPUs (AMD EPYC).", "Together these used 18 vCPU-minutes."]}}